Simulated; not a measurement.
{"formula": "BaBAsO5", "space_group": "P3_121", "property": "vacancy", "of": {"defect": "Ba vacancy", "charge": 0}, "method": {"name": "r²SCAN supercell, relaxed in a fixed cell", "program": "dft", "known_error": "In 25 pure metals the vacancy's energy was 0.3 eV from the measured one on average and up to 1.1 eV off, and five vacancies other than O's in compounds with a gap were 0.2 to 1.1 eV too low; no alloy or metallic compound was checked, and of magnetic compounds only two oxides, whose O vacancies were 0.3 and 0.9 eV too high."}, "notes": ["It is in a supercell of 72 atoms that repeats every 10.2 Å.", "In the compound the chemical potential of Ba is at most its element's, and wherever it is lower, the vacancy costs less by as much.", "Only the neutral defect was calculated, though in a crystal with a gap a charged one may cost less.", "The remaining notes are on the crystal's structure and ground state.", "The gap in r²SCAN is typically 20 to 30% too narrow, by our tests."], "caution": "Some of these results are doubtful; see the notes after them.", "values": {"formation_energy_with_its_atom_put_in_its_element_eV": 11.44, "the_same_with_no_atom_moved_eV": 11.97, "element_as": "bcc Ba (space group Im-3m)", "change_of_net_moment_muB": null}, "structure": {"cell": {"a": 7.32, "c": 7.122}, "sites": [["Ba", "3a", 0.3905, 0, "1/3"], ["B", "3a", 0.9037, 0, "1/3"], ["As", "3b", 0.3951, 0, "5/6"], ["O", "3b", 0.9715, 0, "5/6"], ["O", "6c", 0.1438, 0.3225, 0.023], ["O", "6c", 0.1508, 0.5845, 0.3151]], "relaxed_in": "r²SCAN", "starting_structure": "a measured one from the Crystallography Open Database"}, "ground_state": {"method": "r²SCAN", "program": "dft", "energy_above_hull_meV_per_atom": 0, "magnetic_order": "none"}, "notes_on_the_results": {"notes": ["In the unrelaxed cell, electrons or holes crowd the bands, for which our own rough estimate has taken 0.58 eV off. Without such corrections, relaxing gains 0.64 eV.", "Relaxing moves the nearest atoms: 10 O by between 0.09 Å inwards and 0.33 Å outwards. The distances that shorten by 0.4 Å or more, to under 3.6 Å, are 1 Ba–O from 3.97 to 3.40 Å, 1 Ba–O from 3.97 to 3.51 Å and 1 O–O from 3.82 to 3.29 Å.", "It has no moment. A state with 2.0 μB lies 0.08 eV lower in this cell. It was set aside, since it lies higher once each has its estimated correction for band filling. That estimate is rough for such a vacancy, so its moment is unsure. The crystal's gap in r²SCAN is 4.58 eV, and the vacancy leaves 2.0 holes in the valence band or near it. Electrons or holes crowd the band of so small a cell, and an estimate of that, 0.49 eV, has been taken off the energy. Even so, the vacancy's energy can lie 0.5 eV from a lone one's.", "Many real oxides, nitrides and halides trap a hole on one or two anions beside a cation's vacancy, and a functional without exact exchange tends to spread it. So such a vacancy's empty levels may lie much deeper in the gap, and nothing here shows that it is a shallow acceptor.", "A learned potential (PET-OMat) gave DFT its first guess, and found no other low minimum by pushing the atoms around this vacancy. From the undistorted crystal, DFT reached the same energy. Four further starting structures for DFT had a new bond between two of the vacancy's anions. Those gave no clearly lower form. Also relaxed: the same site from a starting structure with bonded anions, 0.56 eV higher (its largest move is O's 1.09 Å and its shortest new contact is O–O at 1.53 Å); the same site from a starting structure with bonded anions, 1.23 eV higher (its largest move is O's 1.48 Å and its shortest new contact is O–O at 1.49 Å); the same site from a starting structure with bonded anions, 1.38 eV higher (its largest move is O's 1.87 Å and its shortest new contact is O–O at 1.56 Å).", "The remaining notes are on the crystal's structure and ground state.", "The crystal's relaxation began in space group P3_1 with 24 atoms in the primitive cell, and ended within 0.03 Å of the higher symmetry of space group P3_121."]}, "run_times": {"this_property": ["The learned potential PET-OMat, relaxations of a supercell with a vacancy (71 atoms, 1 defect position): 4.0 min on 16 vCPUs (Intel Xeon).", "r²SCAN relaxation in a fixed cell, 10 runs (9 k-points): from 31 s (72 atoms, 6 steps) to 93 s (71 atoms, spin-polarised, 7 steps) on 16 vCPUs (AMD EPYC), summing to 9.5 min.", "r²SCAN single point, 15 runs (71 atoms): from 19 s (9 k-points) to 50 s (3×3×3 k-mesh) on 16 vCPUs (AMD EPYC), summing to 9.8 min.", "r²SCAN single point, 2 runs (24 atoms): 10 s (3×3×3 k-mesh) and 23 s (81 k-points) on 4 vCPUs (AMD EPYC).", "Together these used 6.3 vCPU-hours.", "Its runs, timed or not, include those on the perfect crystal, but not any shared ones behind its element's energy."]}}